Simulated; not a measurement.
{"formula": "Pb3Zr2TiO9", "space_group": "Cm", "property": "effective masses", "method": {"name": "r²SCAN without spin–orbit coupling or phonons, as the bare bands' conductivity masses, averaged over each edge's carriers at 300 K", "program": "The DFT code and BoltzTraP2 26.3.1", "known_error": "Without spin–orbit coupling, masses in compounds of Tl, Pb, Bi, Po or At can be far off, and in our tests on two lead chalcogenides were about four times the measured ones or more."}, "notes": ["A carrier's mass is the harmonic mean over directions.", "The distance to the next band is the least at one k-point, among the states within 0.1 eV of the edge.", "Spin–orbit coupling on its heavy atoms can change the masses markedly.", "Coordinates of k are in the reciprocal axes of the conventional cell.", "The remaining notes are on the crystal's structure and ground state.", "In a wide-gap oxide of Ti, V, Nb, Ta, Mo or W, the gap in r²SCAN is typically 0 to 15% below the measured edge of absorption, by our tests.", "With spin–orbit coupling a gap in r²SCAN is usually too narrow, so it needn't be nearer the real one than the gap without."], "caution": "Some of these results are doubtful; see the notes after them.", "structure": {"cell": {"a": 5.765, "b": 17.286, "c": 4.225, "beta": 90.87}, "sites": [["Pb", "2a", 0, 0, 0], ["Pb", "4b", -0.0113, 0.3424, -0.0102], ["Zr", "4b", 0.0229, 0.166, 0.4331], ["Ti", "2a", 0.5265, 0, 0.453], ["O", "2a", 0.5393, 0, 0.8726], ["O", "4b", 0.0571, 0.1599, 0.9064], ["O", "4b", 0.2774, 0.4212, 0.3702], ["O", "4b", 0.3041, 0.2434, 0.3782], ["O", "4b", 0.299, 0.0799, 0.3712]], "relaxed_in": "r²SCAN", "starting_structure": "a calculated one from the Materials Project"}, "values": {"electron_mass_mₑ": 1.7, "electron_masses_by_direction_mₑ": {"along a": 0.82, "along b": 1.8, "along c": 20}, "electron_density_of_states_mass_mₑ": 3.6, "effective_density_of_conduction_states_at_300_K_per_cm3": 1.7e+20, "conduction_bottom_at": "near k = (0, 0, 0.26)", "distance_to_the_next_conduction_band_eV": 0.09, "hole_mass_mₑ": 0.7, "hole_masses_by_direction_mₑ": {"along b": 0.55, "at 4° from the normal to the bc plane": 0.58, "at 4° from c": 1.4}, "hole_density_of_states_mass_mₑ": 1.3, "effective_density_of_valence_states_at_300_K_per_cm3": 3.5e+19, "valence_top_at": "zone-boundary point k = (0.5, 0.5, 0)", "distance_to_the_next_valence_band_eV": 0.21}, "ground_state": {"method": "r²SCAN", "program": "dft", "energy_above_hull_meV_per_atom": 27, "magnetic_order": "none"}, "notes_on_the_results": {"notes": ["HSE06 puts the conduction bottom at zone-boundary point k = (0, 0, 0.5), so the electrons' masses may differ from these."]}, "run_times": {"this_property": ["r²SCAN single point with band energies, 5 runs (15 atoms, 48 k-points): from 13 s (bands at 77 k-points) to 22 s (bands at 320 k-points) on 16 vCPUs (AMD EPYC), summing to 94 s.", "r²SCAN single point with band energies, 2 runs (15 atoms, 48 k-points): 11 s (bands at 1 k-point) and 13 s (bands at 9 k-points) on 4 vCPUs (AMD EPYC).", "BoltzTraP2, band interpolation and Boltzmann transport (15 atoms, 4 bands, 589 irreducible k-points): 30 s on 4 vCPUs (AMD EPYC).", "Together these used 29 vCPU-minutes."]}}